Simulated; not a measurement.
{"step": "Co(acac)3* → Co(CH3C(O)CHC(CH2)O)(acac)2* + H*", "covered_by": "Cl*, 8 in the cell, or 5.1 a nm²", "abbreviations": {"acac": "acetylacetonate, C5H7O2"}, "face": "CoSi(100)", "about": "Part of a network of reactions for the thermal atomic layer deposition of CoSi on itself. The slab was cut from the crystal at rev-vdW-DF2's lattice (a = 4.419 Å), and is 7.5 Å thick, with its lowest 50% of atoms held and Co and Si outermost. In rev-vdW-DF2 it had the lowest surface energy, by only 1 to 3%, of 29 endings of 6 low-index faces that aren't polar, each in its smallest cell, at chemical potentials midway between those of the film's equilibria with its two neighbouring solids. In rev-vdW-DF2's tests of this slab with Cl, CO and an adatom, a finer k-mesh than the energies' moved an energy of adsorption by up to 0.008 eV (0.5%), a wider cell (where the site was the same) by 0.005 eV (0.3%), and more held layers by 0.01 eV (0.7%), where the percentages are of those energies' mean size. The clean slab has no moment in rev-vdW-DF2, but r²SCAN+rVV10 has a magnetic state that is 20 meV an atom lower, which isn't used.", "method": "Plane-wave PAW DFT in our DFT code. rev-vdW-DF2 made the structures and vibrations, from starts that learned potentials proposed, and r²SCAN+rVV10, optB88-vdW and RPBE are single points on those structures. optB88-vdW is close kin to rev-vdW-DF2, so their agreement shows little. RPBE has no dispersion, so it binds large fragments too weakly, to the slab and to each other. A star marks what is adsorbed. Energies are electronic, with no zero-point energy unless they say so. PET-MAD ran with D3 dispersion. The slab is Co64Si64, with its lowest 64 atoms held, in a cell of 1.56 nm² by 27.5 Å, with a dipole correction. Its k-mesh is 2×2 shifted for structures and 2×2 shifted for energies, which are extrapolated from a Gaussian smearing of 0.2 eV. Each energy had a search for lower electronic states. rev-vdW-DF2's also tested for a magnet, and the other methods have spin only where it found one. In a bond or a structure the slab's atoms are marked (s) and the layer's (l), and z is from the slab's highest atom under the layer alone. Atoms count as bonded within 1.22 times the sum of their covalent radii plus 0.1 Å, and hollows of different stacking aren't told apart. Wavenumbers are with the slab held still, so by the reduced mass the stretch of a bond to one of its atoms is too low, by up to about half where that atom is much the lighter. The layer is held still too, so the stretch of a heavy atom's bond to one of its light atoms can be several times too low. The layer's copies are spectators, and whatever the equation names is added to them. Every structure has that same count, which stay whole on the slab but are arranged anew, and its energy is taken against the layer alone, as its own search arranged it, which needn't be the lowest way. What is added can squeeze the spectators into the rest of a small cell, which can cost more than on a wide face at this coverage. Only a metal atom that is added, bare or in a complex, may bond to spectators, and not if one of its ligands is their like. Any other bond to one counts as another species, and so as another step. Whether such a layer would form, or last at a process's temperature, isn't tested here. Each reactant and product is at its lowest found, in a cell of its own with the whole layer. But Co(acac)3* was sought by landing the free molecule, so a lower form may lie behind a barrier. A path may pass through such a form, and the values still count from the given one.", "the_layer_alone_in_rev-vdW-DF2": {"copies_by_their_bonds": {"Cl to 1 Co and 1 Si": 8}}, "search": "The learned potential PET-MAD began 18 scans and 40 guesses with the bonds half made, tried tops in 64 further arrangements of the spectators, and refined the lowest. DFT tried 4 of its lowest paths, and a lower one may exist. Moves between sites, of the spectators too, are taken to be faster than the step.", "known_errors": ["Against 15 barriers of small molecules on Ru, Rh, Ir and NiAl, derived from measurements (three are those of functionals that match molecular beams, one of them RPBE), the mean absolute error was 0.41 eV (46% of the mean size) in rev-vdW-DF2, 0.50 (55%) in r²SCAN+rVV10, 0.35 (39%) in optB88-vdW and 0.16 (18%) in RPBE. On average rev-vdW-DF2 put the 7 from the gas 0.56 eV (77%) too low, the 5 splittings on the surface 0.29 eV (31%) too low and the 3 recombinations 0.28 eV (22%) too high. In rev-vdW-DF2, 29 differences between them of over 0.2 eV (0.87 on average) were 58% off, and 86% had the right sign. So rev-vdW-DF2 missed our pass mark (0.2 eV and 25%, with differences under 50% off and 85% right in sign). RPBE met it. Trends between faces are barely tested. No measured case had a halogen, a precursor or a large ligand, or was on Mo or a silicide.", "In all 26 whole reactions that were checked against tabulated enthalpies (of metal halides, carbonyls and RuO₄), all four methods put the way from the gaseous precursor to the film too far uphill, by a mean 1.6 to 1.9 eV a molecule (47% to 57% of the mean size). Their spread doesn't show this error, and how it's shared among the steps is unknown.", "That check is of clean faces. Among spectators only two values were checked, water's binding among O on Ru and CO's barrier to burning among O on Rh (with 0.44 of a layer, against the measured 0.5), and the mean absolute error was 0.18 eV (20% of the mean size) in rev-vdW-DF2, 0.33 (37%) in r²SCAN+rVV10, 0.18 (21%) in optB88-vdW and 0.27 (30%) in RPBE. These are too few for a pass.", "A lower arrangement may exist. A fragment that is no step's reactant has seldom had such a start.", "Of 161 random states and tops on covered faces, a search twice as long from another seed found one lower by over 0.1 eV for 29 (18%), by 1.12 eV at most, and only a higher one for 25. It found one for 1 of the 2 that had none.", "In 14 random cases with no spin in the narrower cells, VASP's r²SCAN+rVV10 gave the saddles' heights over their two ends within 0.008 eV of this program's on average (1.0% of their mean size), and 0.04 eV at worst."], "outcome": "The top is a saddle that was converged on DFT's forces, with a negative curvature along its mode. DFT relaxations from its two sides gave the structures before and after it. Those could stop at 0.05 eV/Å, so either may be a shelf and no true minimum.", "top_above_the_reactants_eV": {"covered": {"rev-vdW-DF2": 1.75, "r²SCAN+rVV10": 1.52, "optB88-vdW": 1.77, "RPBE": 5.11, "range": "3.59 eV, 141% of their mean size (0.25 eV without RPBE)"}, "clean": {"rev-vdW-DF2": 0.73, "r²SCAN+rVV10": 0.72, "optB88-vdW": 0.82, "RPBE": 1.01}}, "top_above_the_free_molecule_eV": {"covered": {"rev-vdW-DF2": 1.06, "r²SCAN+rVV10": 0.78, "optB88-vdW": 0.81, "RPBE": 5.47, "range": "4.69 eV, 231% of their mean size (0.28 eV without RPBE)", "signs": "agree"}, "clean": {"rev-vdW-DF2": -1.43, "r²SCAN+rVV10": -1.83, "optB88-vdW": -1.5, "RPBE": 1.8}}, "rise_of_the_top_from_the_clean_face_eV": {"rev-vdW-DF2": 2.49, "r²SCAN+rVV10": 2.61, "optB88-vdW": 2.31, "RPBE": 3.68, "range": "1.37 eV, 49% of their mean size (0.30 eV without RPBE)", "signs": "agree"}, "rates": {"about": "By transition-state theory, at kT/h over the highest in free energy of the top and the two sides, with no tunnelling, diffusion or count of equivalent paths. Where two fragments meet, a constant is per site, and is to be multiplied by both coverages. The adsorbate's atoms vibrate harmonically on a rigid slab, with imaginary modes and those under 50 cm⁻¹ raised to that, which understates the entropy of what is loosely bound. They leave out the layer's own vibrations and the entropy of its arrangements. The products apart have no energy here, so no rise to them is counted.", "°C": [200, 300, 400], "forward": {"rev-vdW-DF2_zero_point_change_to_the_top_eV": -0.16, "rev-vdW-DF2_prefactor_over_the_top_at_300_°C_per_s": "2.4e+08", "log10_rate_constant_per_s": {"rev-vdW-DF2": [-8.5, -5.6, -3.6], "r²SCAN+rVV10": [-6.1, -3.6, -1.9], "optB88-vdW": [-8.7, -5.8, -3.7], "RPBE": [-44.3, -35.2, -28.7], "range": [38.2, 31.6, 26.8], "range_without_RPBE": [2.6, 2.2, 1.8]}}, "from_the_gas": {"about": "Of an ideal gas that is trapped at every collision, and then either leaves or takes this step, on 15 sites a nm². It assumes a free way to where the path begins, which may be a ready hole in the layer, so the real chance may be orders of magnitude lower.", "collisions_per_site_and_s_at_10_Pa": [4300.0, 3900.0, 3600.0], "log10_chance_per_collision_if_the_way_in_is_free": {"rev-vdW-DF2": [-20.8, -19.0, -17.7], "r²SCAN+rVV10": [-17.9, -16.6, -15.7], "optB88-vdW": [-18.2, -16.9, -15.9], "RPBE": [-67.8, -57.8, -50.8], "range": [49.9, 41.2, 35.1], "range_without_RPBE": [2.9, 2.4, 2.0]}}}, "in_rev-vdW-DF2": {"apart": {"Co(acac)3*": "it lies clear of the slab"}, "along_the_path": {"before": {"eV_against_the_top_on_the_structures_mesh": -1.04, "parting_C25–H28_Å": 1.1, "bonded": "C to 1 Co (×2); O to 1 Si; O to 1 Co"}, "top": {"eV_against_the_top_on_the_structures_mesh": 0.0, "parting_C25–H28_Å": 1.61, "bonded": "C to 1 Co (×2); O to 1 Si; C to 1 Si; H to 1 Co; O to 1 Co"}, "after": {"eV_against_the_top_on_the_structures_mesh": -0.29, "parting_C25–H28_Å": 2.46, "bonded": "C to 1 Co (×2); O to 1 Si; C to 1 Si; H to 1 Co; O to 1 Co"}}, "at_the_top": {"bonds_to_the_slab_Å": {"C8–Co(s)": [2.17], "C10–Co(s)": [2.05], "O15–Si(s)": [1.76], "C22–Si(s)": [2.18], "H28–Co(s)": [1.73], "O29–Co(s)": [1.99]}, "own_bonds_Å": {"C2–C6": 1.5, "Co1–O7": 1.89, "C6–O7": 1.27, "C6–C8": 1.45, "C8–C10": 1.44, "C10–C11": 1.5, "Co1–O15": 1.93, "C10–O15": 1.44, "C16–C20": 1.48, "Co1–O21": 1.89, "C20–O21": 1.27, "C20–C22": 1.46, "C22–C24": 1.46, "C24–C25": 1.37, "Co1–O29": 1.91, "C24–O29": 1.35, "C30–C34": 1.51, "Co1–O35": 1.88, "C34–O35": 1.28, "C34–C36": 1.4, "C36–C38": 1.4, "C38–C39": 1.5, "Co1–O43": 1.88, "C38–O43": 1.28}, "bader_charge_e": -0.77, "bader_charges_e": {"Co1": 1.42, "C2": 0.01, "C6": 0.81, "O7": -1.06, "C8": -0.13, "C10": 0.29, "C11": 0.04, "O15": -1.23, "C16": -0.01, "C20": 0.8, "O21": -1.06, "C22": -0.34, "C24": 0.57, "C25": -0.06, "O29": -1.07, "C30": 0.02, "C34": 0.75, "O35": -1.06, "C36": -0.04, "C38": 0.74, "C39": 0.02, "O43": -1.05}, "work_function_eV": {"the_layer_alone": 5.61, "with_it": 4.2}, "moment_of_the_cell_μB": 0.01, "wavenumbers_cm-1": "869i 39 47 59 75 88 99 100 104 112 122 134 137 161 167 172 193 208 213 225 227 246 249 255 260 265 278 279 292 302 329 353 366 374 389 398 428 436 454 460 479 490 543 555 567 581 606 626 641 652 656 678 680 694 702 764 795 799 837 864 913 933 938 940 943 961 974 979 989 991 1001 1003 1008 1010 1014 1017 1020 1022 1085 1172 1178 1189 1244 1260 1271 1296 1333 1336 1345 1348 1357 1369 1376 1389 1396 1402 1405 1410 1419 1419 1421 1425 1428 1450 1490 1508 1513 1548 1555 2915 2924 2954 2955 2973 2985 2998 3010 3010 3027 3041 3048 3053 3054 3071 3071 3083 3098 3122 3187", "to_the_nearest_spectators_Å": ["H17–Cl(l) 2.29", "H27–Cl(l) 2.40", "H5–Cl(l) 2.41"], "structure_Å": "Co1 0.00 0.00 3.14; C2 -0.28 3.97 4.02; H3 0.75 4.03 4.39; H4 -0.94 3.74 4.88; H5 -0.59 4.92 3.59; C6 -0.43 2.81 3.08; O7 0.35 1.84 3.35; C8 -1.57 2.76 2.19; H9 -2.29 3.55 2.42; C10 -2.16 1.50 1.84; C11 -3.45 1.09 2.47; H12 -3.35 1.17 3.57; H13 -3.65 0.04 2.23; H14 -4.30 1.71 2.16; O15 -1.26 0.38 1.73; C16 0.26 -4.10 3.42; H17 0.53 -4.89 2.71; H18 -0.78 -4.18 3.72; H19 0.91 -4.25 4.30; C20 0.56 -2.75 2.88; O21 -0.31 -1.86 3.11; C22 1.87 -2.50 2.27; H23 2.63 -3.21 2.62; C24 2.28 -1.11 2.27; C25 3.56 -0.68 2.44; H26 3.73 0.40 2.51; H27 4.30 -1.37 2.84; H28 3.82 -0.87 0.86; O29 1.37 -0.22 1.82; C30 -2.68 -0.14 6.31; H31 -2.58 -0.38 7.37; H32 -3.14 0.86 6.21; H33 -3.36 -0.86 5.84; C34 -1.36 -0.17 5.60; O35 -1.42 0.15 4.36; C36 -0.19 -0.51 6.29; H37 -0.26 -0.74 7.35; C38 1.08 -0.51 5.69; C39 2.31 -0.80 6.50; H40 2.08 -0.97 7.56; H41 3.01 0.05 6.41; H42 2.83 -1.68 6.09; O43 1.31 -0.29 4.45; Co(s) -1.95 2.51 0.07; Si(s) -0.93 0.36 -0.01; Si(s) 2.10 -2.77 0.12; Co(s) 3.69 -1.17 -0.83; Co(s) 1.16 -0.56 -0.13; Cl(l) 1.54 -6.86 2.09; Cl(l) 5.05 -3.49 2.02; Cl(l) -1.84 6.23 1.99"}}, "notes": ["Co(acac)3* is bound differently on the clean face (C to 1 Co (×2); O to 1 Si; O to 1 Co), so the two faces' values are of unlike states.", "In RPBE the reactant lies above the free molecule at this structure, so barriers and rates from that state mean little there."], "doubts": ["Some of these results are doubtful; see the notes after them."], "notes_on_the_results": {"doubts": ["The top has a moment, but r²SCAN+rVV10 would make the whole slab a magnet. So that method ran without spin, and its energy includes rev-vdW-DF2's change with spin, of -0.00 eV."]}, "run_times": ["a search for a fragment's layers with the learned potential PET-MAD (152 atoms): 6,152 s on 16 vCPUs (AMD EPYC).", "anneals by molecular dynamics, and relaxations with a learned potential, and not DFT (136 atoms): 141 s on one shared H100.", "relaxations with a learned potential, and not DFT (136 atoms): 2 s on one shared H100.", "rev-vdW-DF2 relaxation of a slab in our DFT code, 4 runs (136 atoms): 113 to 160 s each on 16 vCPUs (AMD EPYC, Intel Xeon).", "rev-vdW-DF2 single point on a slab in our DFT code, with a search for lower electronic states, 5 runs (136 to 179 atoms): 128 to 4,014 s each on 16 vCPUs (AMD EPYC, Intel Xeon).", "a search for a fragment's poses with the learned potential PET-MAD (171 atoms): 3,131 s on 16 vCPUs (AMD EPYC).", "a search for a step's saddles with the learned potential PET-MAD, 2 runs (171 to 179 atoms): 2,667 to 2,847 s each on 16 vCPUs (AMD EPYC).", "a search for a fragment's poses among spectators with the learned potential PET-MAD (179 atoms): 1,105 s on 16 vCPUs (AMD EPYC).", "rev-vdW-DF2 search for a saddle and its ends in our DFT code, with the learned potential PET-MAD choosing the steps (179 atoms): 7,379 s on 16 vCPUs (AMD EPYC).", "r²SCAN+rVV10 single point on a slab in our DFT code, with a search for lower electronic states, 2 runs (136 to 179 atoms): 246 to 318 s each on 16 vCPUs (AMD EPYC, Intel Xeon).", "optB88-vdW single point on a slab in our DFT code, with a search for lower electronic states, 2 runs (136 to 179 atoms): 56 to 66 s each on 16 vCPUs (AMD EPYC).", "RPBE single point on a slab in our DFT code, with a search for lower electronic states, 2 runs (136 to 179 atoms): 40 to 191 s each on 16 vCPUs (AMD EPYC, Intel Xeon).", "rev-vdW-DF2 force constants of an adsorbate by finite differences in our DFT code, 8 runs (179 atoms): 1,921 to 5,856 s each on 16 vCPUs (AMD EPYC, Intel Xeon)."]}